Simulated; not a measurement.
{"defect": "Al in place of Hf", "place": "8.5 Å from the electrode's outer plane at interface 1, in the amorphous HfO₂", "stack": "amorphous HfO₂ between Ru(0001) electrodes", "series": ["Al in place of the oxide's cation, in a stack of amorphous HfO₂ between Ru(0001) electrodes, by its depth", "Impurities in place of the oxide's cation in the middle of the oxide, in a stack of amorphous HfO₂ between Ru(0001) electrodes, by the element", "Al in place of the oxide's cation in the middle of the oxide, for amorphous HfO₂ between electrodes, by the electrode"], "model": "The clean cell has 204 atoms and an area of 95 Å², with sides of 9.8 and 9.8 Å. It repeats the electrode and the oxide with no vacuum, so it's a shorted capacitor with two interfaces, whose outer planes of metal are 19.0 Å apart. The electrode is 5 atomic planes of hcp Ru(0001). It has r²SCAN's lattice. The oxide has its exact formula, with no further oxygen for the electrode. So thin a glass lies partly in layers along the electrodes. The learned potential PET-MAD melted the oxide and cooled it over 19 ps to its bulk's density, with springs that kept the electrode whole and the layers from mixing. r²SCAN took the lowest of 2 such stacks, tried 14 local disturbances on it (none of the last round lowered it by over 0.06 eV), and relaxed its atoms and period. It is one model, and a real interface has many structures. A barrier comes from a straight line through the oxide's inner potentials, extended towards the metal, though in a glass they can bend. ", "method": "Plane-wave PAW DFT, with waves that fade out about a cutoff of 510 eV and end at 561, a shifted 2×2×1 k-mesh and 0.2 eV of Gaussian smearing, extrapolated to none. The meta-GGA r²SCAN and the screened hybrid HSE06 each relaxed all the atoms, and the meta-GGA LAK is a single point on r²SCAN's structures. Each functional's last run had a search for lower electronic states, and a free spin unless a note says otherwise. A hybrid gives the oxide the widest gap of these, and is the least suited to the metal. The learned potential PET-MAD relaxed 13 starts at this site. r²SCAN relaxed 3 of the resulting forms, and then the lowest with its ions moved as for a higher and a lower charge. HSE06 began from r²SCAN's lowest, from any near rival of another charge, and with those moves if a level lay near the Fermi level. Before r²SCAN's lowest form was chosen, another learned potential relaxed 64 distortions of the best so far, and r²SCAN relaxed 1 of the new forms that it gave. The lattice is the clean stack's. Every formation energy includes r²SCAN's step to a 4×4×1 mesh, which is −0.04 eV. The oxide's band edges are its bulk's in the same functional, lined up by the potential at its inner atoms. A glass's lie in the tails of its bands. The cell is neutral, so any charge on the defect comes from the electrodes, whose Fermi level sets it. Every value is for this cell's 10.5 × 10¹³ defects per cm², with no correction to a lone defect. Inside the oxide that density favours smaller charges, lowers a positive defect's levels and raises a negative one's. No value has vibrations or temperature.", "known_errors": "Against 10 measured barriers for electrons, in stacks with stoichiometric interfaces, HSE06 was 1.34 eV off on average (42% of their size), mostly too low. That failed our check, as it did no better between like cases than predicting no change. Against 8 measured barriers for electrons, in stacks with oxidised interfaces, HSE06 was 0.80 eV off on average (25% of their size), mostly too low. That failed our check, as it did no better between like cases than predicting no change. A defect's shift of the barrier had the measured sign in 9 of 9 cases in HSE06, as a median over sites, though 7 of those medians were under 0.1 eV. No formation energy or size of a shift was checked. Where this model's barriers differ from a real gate's, a defect inside the oxide can take another charge there, and its energy differs by about its charge times that. In r²SCAN, doubling the cell's area (at one k-point) lowered the formation energies of charged defects inside the oxide by 0.07 to 0.21 eV in HfO₂ (four cases, averaging 3.5% of their mean size) and by 0.4 to 0.5 eV in SiO₂ (three, 23%). It moved two in amorphous Al₂O₃ by −0.1 and +0.7 eV, the second of which had rebuilt the small cell's glass, and two at an interface by up to 0.06 eV. A harder search, from other random starts, agreed within 0.02 eV in 22 of 23 sampled cases, and lowered one O vacancy in a glass by 1.4 eV (23%). Both used only PET-MAD. Further starts from another learned potential lowered 5 of 50 cases by over 0.1 eV, by a median of 0.4 eV (19%) and up to 4.8, and the method says whether this case had those. No search annealed, so a lower form can still be missed, above all in a glass.", "notes": ["In HSE06 and r²SCAN the bonding also changed over 5 Å from the defect (Ru64–O114, Hf138–O170 and O142–Hf197), which is particular to this model, and the bands' shifts include that dipole.", "With a free spin HSE06 makes a false magnet of this electrode (0.26 μB on its average atom), so its values here have no spin.", "In LAK the spins of far atoms differ from the clean stack's, which adds noise to that energy.", "So the bands' shifts may include about that much of the stack's own rearrangement."], "conventions": "A formation energy exchanges atoms with fcc Al and hcp Hf. A solid element has its r²SCAN structure and no spin, and a hybrid's energy for a metal is a doubtful zero. Edges and peaks count from the Fermi level, and the near atoms' places from the defect, with z rising through the oxide from interface 1 to 2. The barrier runs from the Fermi level to the oxide's conduction edge, and HSE06's is for its own relaxed stack. The bands' shift fades towards a far electrode because the two are shorted. A peak is one in the density of Kohn–Sham states on the oxide's atoms near the defect, between −5 and +2.8 eV, and isn't a charge transition level. An orbital of both spins that lay wholly on those atoms would count as two states. The defect's charge state counts from the clean site, and is inferred from the count of electrons, the spin and the electrode's gain of Bader electrons, where those agree. Other charge states are given if they were found within 0.7 eV in r²SCAN, or 0.35 in HSE06. The electrode's gain is a tenth to four fifths of the charge, since the oxide's polarisation offsets part of it, and its outer layer can take part.", "the_site_in_the_clean_stack_in_r²SCAN": [{"atom": "Hf85", "bonds_angstrom": ["O 2.07", "O 2.08", "O 2.11", "O 2.17", "O 2.18", "O 2.33", "O 2.62"], "bader_charge": 2.73}], "inferred_charge_state": {"HSE06": "−1", "LAK": "−1", "r²SCAN": "−1"}, "electron_barrier_of_the_clean_interface_eV": {"HSE06": 2.27, "LAK": 1.93, "r²SCAN": 1.87}, "agreement_of_the_functionals": {"formation_energy": "the same sign in all, with a spread of 0.57 eV, or 33% of its mean size"}, "relaxed_structure": {"HSE06": {"bonds_angstrom": {"Al205": {"O140": 1.84, "O190": 1.85, "O161": 1.88, "O99": 1.99, "O131": 2.03}}, "new_bonds_between_host_atoms_angstrom": {"Ru64–O114": 2.19, "O116–Hf124": 2.38, "Hf124–O204": 2.15, "O131–Hf193": 2.32, "O161–Hf174": 2.56}, "broken_bonds_angstrom": {"O88–Hf124": 3.76, "O97–Hf193": 3.04, "O112–Hf124": 3.35, "Hf138–O170": 2.9, "Hf150–O191": 2.94}, "largest_move_of_a_host_atom_angstrom": {"within 5 Å": 1.05, "beyond": 0.53}, "near_atoms_angstrom": {"Al205": [0.0, 0.0, 0.0], "O140": [0.38, 1.68, -0.64], "O190": [0.83, -1.4, -0.88], "O161": [-0.96, -1.19, 1.1], "O99": [-1.37, 0.09, -1.44], "O131": [1.69, 0.27, 1.1], "Hf121": [-0.91, -2.8, -0.44], "Hf193": [2.84, -1.34, -0.12], "O158": [0.95, 0.32, -3.02], "Hf144": [-0.58, 1.62, -2.68], "Hf87": [2.58, 1.9, 0.1], "O195": [3.05, 0.37, -1.23], "O128": [2.04, -2.29, 1.42], "O105": [-1.45, 2.94, 1.02], "Hf150": [1.07, -1.72, -3.05], "O88": [-0.77, -2.57, -2.55], "O175": [-3.07, 0.91, 1.92]}}, "r²SCAN": {"bonds_angstrom": {"Al205": {"O140": 1.84, "O190": 1.86, "O161": 1.89, "O131": 1.98, "O99": 1.99}}, "new_bonds_between_host_atoms_angstrom": {"Ru64–O114": 2.25, "O116–Hf124": 2.41, "Hf124–O204": 2.15, "O131–Hf193": 2.39, "O161–Hf174": 2.67}, "broken_bonds_angstrom": {"O88–Hf124": 3.71, "O97–Hf193": 2.9, "O112–Hf124": 3.27, "O142–Hf197": 2.9, "Hf150–O191": 2.89}, "largest_move_of_a_host_atom_angstrom": {"within 5 Å": 1.02, "beyond": 0.48}}}, "other_minima_without_the_electronic_search": {"HSE06": [{"eV_higher": 0.23, "bonded_to": "four O"}], "r²SCAN": [{"eV_higher": 0.15, "bonded_to": "five O"}, {"eV_higher": 0.48, "bonded_to": "four O"}]}, "electrons": {"HSE06": {"oxide_edges_nearest_the_defect_in_the_clean_stack_eV": {"valence": -3.13, "conduction": 2.43}, "those_edges_as_the_layer_of_defects_shifts_them_eV": {"valence": -2.9, "conduction": 2.66}, "peaks_that_it_adds_in_that_gap": "none found", "bader_electrons_gained_by_the_electrode": -0.4, "bader_charges": {"Al205": 2.57, "O140": -1.51, "O190": -1.51, "O161": -1.54, "O99": -1.47, "O131": -1.48}, "their_changes_from_the_clean_stack": {"O140": -0.14, "O190": -0.16, "O161": -0.14, "O99": -0.09, "O131": -0.08}, "shift_of_the_oxide's_bands_eV_by_distance_from_that_interface": {"4 Å": 0.03, "7 Å": 0.22, "10 Å": 0.23, "13 Å": 0.24, "15 Å": 0.11}}, "LAK": {"oxide_edges_nearest_the_defect_in_the_clean_stack_eV": {"valence": -2.52, "conduction": 2.06}, "those_edges_as_the_layer_of_defects_shifts_them_eV": {"valence": -2.31, "conduction": 2.27}, "peaks_that_it_adds_in_that_gap": "none found", "bader_electrons_gained_by_the_electrode": -0.4, "bader_charges": {"Al205": 2.58, "O140": -1.52, "O190": -1.51, "O161": -1.53, "O131": -1.49, "O99": -1.47}, "their_changes_from_the_clean_stack": {"O140": -0.14, "O190": -0.16, "O161": -0.14, "O131": -0.09, "O99": -0.1}, "spin_on_the_near_atoms_muB": 0.0, "shift_of_the_oxide's_bands_eV_by_distance_from_that_interface": {"4 Å": 0.04, "7 Å": 0.2, "10 Å": 0.22, "13 Å": 0.25, "15 Å": 0.11}}, "r²SCAN": {"oxide_edges_nearest_the_defect_in_the_clean_stack_eV": {"valence": -2.45, "conduction": 2.0}, "those_edges_as_the_layer_of_defects_shifts_them_eV": {"valence": -2.25, "conduction": 2.19}, "peaks_that_it_adds_in_that_gap": "none found", "bader_electrons_gained_by_the_electrode": -0.38, "bader_charges": {"Al205": 2.58, "O140": -1.5, "O190": -1.49, "O161": -1.52, "O131": -1.47, "O99": -1.45}, "their_changes_from_the_clean_stack": {"O140": -0.14, "O190": -0.17, "O161": -0.15, "O131": -0.1, "O99": -0.1}, "spin_on_the_near_atoms_muB": 0.0, "shift_of_the_oxide's_bands_eV_by_distance_from_that_interface": {"4 Å": 0.03, "7 Å": 0.18, "10 Å": 0.21, "13 Å": 0.24, "15 Å": 0.12}}}, "run_times": ["search of the defect's forms with the learned potential PET-MAD (204 atoms): 268 s on 16 vCPUs (AMD EPYC).", "relaxation with r²SCAN, 8 runs (204 atoms): 102 to 1,087 s each on 16 vCPUs (AMD EPYC, Intel Xeon).", "single point with r²SCAN, 5 runs (204 atoms): 362 to 2,225 s each on 16 vCPUs (AMD EPYC, Intel Xeon).", "relaxations with a learned potential, and not DFT (204 atoms): 10 s on one shared H100.", "single point with HSE06, 5 runs (204 atoms): 61 to 1,235 s each on one H200.", "relaxation with HSE06 (204 atoms): 37 s on one H100.", "relaxation with HSE06, 3 runs (204 atoms): 25 to 38 s each on one H200.", "single point with LAK, 2 runs (204 atoms): 4,033 to 6,884 s each on 16 vCPUs (AMD EPYC).", "single point with LAK (204 atoms): 116 s on one H100."]}